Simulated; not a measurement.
{"formula": "Sr2BN2F", "space_group": "Pnma", "property": "Raman spectrum", "method": {"name": "harmonic modes at Γ, from force constants, Born charges and Raman tensors by perturbation theory in r²SCAN, with Placzek's formula for a powder's areas at 532 nm and 300 K, off resonance", "program": "The DFT code, with our own scripts for the modes, their symmetries and their areas", "known_error": "In our tests on 40 insulators, half of 110 measured Raman lines were met within 1.4%, and nine in ten within 7%; the line of largest area was the one that is measured strongest in 8 of 10 crystals (whose spectra we took from memory), and no efficiency was set against a measured one."}, "notes": ["Strongest means of largest area. Widths aren't calculated, and a narrow line may stand taller.", "Only a few kinds of bond are examined in naming a mode's motion, so it may also stretch others.", "The remaining notes are on the crystal's structure and ground state.", "The gap in r²SCAN is typically 20 to 30% too narrow, by our tests."], "structure": {"cell": {"a": 9.865, "b": 3.908, "c": 10.197}, "sites": [["Sr", "4c", 0.0262, 0.25, 0.1616], ["Sr", "4c", 0.1767, 0.25, 0.5201], ["B", "4c", 0.2289, 0.25, 0.8276], ["N", "4c", 0.1472, 0.25, 0.9337], ["N", "4c", 0.3173, 0.25, 0.7293], ["F", "4c", 0.4538, 0.25, 0.1005]], "relaxed_in": "r²SCAN", "starting_structure": "a measured one from the Crystallography Open Database"}, "values": {"lines_allowed_by_symmetry": 36, "strongest_line_cm-1": 1072, "strongest_line_percent_of_area": 26, "strongest_line_efficiency_1e-9_per_cm_per_sr": 96, "total_efficiency_1e-9_per_cm_per_sr": 360, "lines": [{"frequency_cm-1": 57, "symmetry": "B2g", "area_percent_of_strongest": "<1", "kinetic_energy_and_motion": "Sr 83%"}, {"frequency_cm-1": 78, "symmetry": "B1g", "area_percent_of_strongest": 28, "kinetic_energy_and_motion": "Sr 86%"}, {"frequency_cm-1": 86, "symmetry": "Ag", "area_percent_of_strongest": 6, "kinetic_energy_and_motion": "Sr 86%"}, {"frequency_cm-1": 93, "symmetry": "B3g", "area_percent_of_strongest": 2, "kinetic_energy_and_motion": "Sr 88%"}, {"frequency_cm-1": 95, "symmetry": "B3g", "area_percent_of_strongest": "<1", "kinetic_energy_and_motion": "Sr 87%"}, {"frequency_cm-1": 103, "symmetry": "B1g", "area_percent_of_strongest": "<1", "kinetic_energy_and_motion": "Sr 88%"}, {"frequency_cm-1": 115, "symmetry": "Ag", "area_percent_of_strongest": 5, "kinetic_energy_and_motion": "Sr 87%"}, {"frequency_cm-1": 120, "symmetry": "Ag", "area_percent_of_strongest": 17, "kinetic_energy_and_motion": "Sr 86%"}, {"frequency_cm-1": 152, "symmetry": "B2g", "area_percent_of_strongest": 8, "kinetic_energy_and_motion": "Sr 96%"}, {"frequency_cm-1": 155, "symmetry": "B2g", "area_percent_of_strongest": "<1", "kinetic_energy_and_motion": "Sr 90%"}, {"frequency_cm-1": 166, "symmetry": "B2g", "area_percent_of_strongest": "<1", "kinetic_energy_and_motion": "Sr 89%"}, {"frequency_cm-1": 192, "symmetry": "Ag", "area_percent_of_strongest": 16, "kinetic_energy_and_motion": "Sr 90%"}, {"frequency_cm-1": 207, "symmetry": "B3g", "area_percent_of_strongest": 24, "kinetic_energy_and_motion": "N 84%; turns BN₂ groups"}, {"frequency_cm-1": 211, "symmetry": "Ag", "area_percent_of_strongest": 21, "kinetic_energy_and_motion": "N 49%, Sr 22%, B 15%; shifts BN₂ groups"}, {"frequency_cm-1": 212, "symmetry": "B1g", "area_percent_of_strongest": 6, "kinetic_energy_and_motion": "N 83%; turns BN₂ groups"}, {"frequency_cm-1": 224, "symmetry": "B2g", "area_percent_of_strongest": "<1", "kinetic_energy_and_motion": "N 56%, F 25%"}, {"frequency_cm-1": 231, "symmetry": "Ag", "area_percent_of_strongest": 11, "kinetic_energy_and_motion": "F 62%, N 26%"}, {"frequency_cm-1": 235, "symmetry": "B1g", "area_percent_of_strongest": 29, "kinetic_energy_and_motion": "N 65%"}, {"frequency_cm-1": 239, "symmetry": "B3g", "area_percent_of_strongest": 7, "kinetic_energy_and_motion": "N 73%, B 16%; shifts BN₂ groups"}, {"frequency_cm-1": 241, "symmetry": "B2g", "area_percent_of_strongest": "<1", "kinetic_energy_and_motion": "F 77%"}, {"frequency_cm-1": 248, "symmetry": "Ag", "area_percent_of_strongest": 5, "kinetic_energy_and_motion": "N 45%, F 31%"}, {"frequency_cm-1": 261, "symmetry": "B3g", "area_percent_of_strongest": "<1", "kinetic_energy_and_motion": "F 91%"}, {"frequency_cm-1": 264, "symmetry": "B1g", "area_percent_of_strongest": 2, "kinetic_energy_and_motion": "F 81%"}, {"frequency_cm-1": 267, "symmetry": "Ag", "area_percent_of_strongest": 16, "kinetic_energy_and_motion": "F 62%, N 25%"}, {"frequency_cm-1": 273, "symmetry": "B2g", "area_percent_of_strongest": 2, "kinetic_energy_and_motion": "F 53%, N 42%"}, {"frequency_cm-1": 303, "symmetry": "B2g", "area_percent_of_strongest": 2, "kinetic_energy_and_motion": "N 38%, F 34%, B 17%"}, {"frequency_cm-1": 322, "symmetry": "Ag", "area_percent_of_strongest": 10, "kinetic_energy_and_motion": "N 74%, F 23%; turns BN₂ groups"}, {"frequency_cm-1": 339, "symmetry": "B2g", "area_percent_of_strongest": 10, "kinetic_energy_and_motion": "N 63%, B 26%; shifts BN₂ groups"}, {"frequency_cm-1": 608, "symmetry": "B1g", "area_percent_of_strongest": 5, "kinetic_energy_and_motion": "B 76%, N 23%; bends BN₂ groups"}, {"frequency_cm-1": 609, "symmetry": "B3g", "area_percent_of_strongest": 3, "kinetic_energy_and_motion": "B 76%, N 24%; bends BN₂ groups"}, {"frequency_cm-1": 623, "symmetry": "Ag", "area_percent_of_strongest": 8, "kinetic_energy_and_motion": "B 76%, N 24%; bends BN₂ groups"}, {"frequency_cm-1": 630, "symmetry": "B2g", "area_percent_of_strongest": "<1", "kinetic_energy_and_motion": "B 70%, N 29%; bends BN₂ groups"}, {"frequency_cm-1": 1070, "symmetry": "B2g", "area_percent_of_strongest": 17, "kinetic_energy_and_motion": "N 99%; stretches B–N symmetrically"}, {"frequency_cm-1": 1072, "symmetry": "Ag", "area_percent_of_strongest": 100, "kinetic_energy_and_motion": "N 100%; stretches B–N symmetrically"}, {"frequency_cm-1": 1715, "symmetry": "Ag", "area_percent_of_strongest": 10, "kinetic_energy_and_motion": "B 72%, N 28%; stretches B–N antisymmetrically"}, {"frequency_cm-1": 1786, "symmetry": "B2g", "area_percent_of_strongest": 6, "kinetic_energy_and_motion": "B 70%, N 30%; stretches B–N antisymmetrically"}], "optical_modes_by_where_symmetry_allows_them": {"Raman": "12Ag + 6B1g + 12B2g + 6B3g", "infrared": "11B1u + 5B2u + 11B3u", "neither Raman nor infrared": "6Au"}, "mean_electronic_permittivity": 3.38}, "ground_state": {"method": "r²SCAN", "program": "dft", "energy_above_hull_meV_per_atom": 0, "magnetic_order": "none"}, "notes_on_the_results": {"notes": ["In the vibration at 1072 cm⁻¹, with the largest move of an atom taken as 0.1 Å, the first-order changes of length include +0.09 to +0.11 Å for B–N (1.33 to 1.35 Å long, and changing most at 1.35) and −0.10 to +0.01 Å for Sr–N (2.54 to 2.77 Å long, and changing most at 2.61).", "For the three strongest lines, the sites with at least 15% of the kinetic energy are: N1 (53%) and N2 (47%) in the Ag line at 1072 cm⁻¹; N2 (64%) in the B1g line at 235 cm⁻¹; Sr1 (45%) and Sr2 (41%) in the B1g line at 78 cm⁻¹. An element's sites are numbered in the structure's order.", "A separate calculation of its harmonic spectrum, by frozen waves, found no imaginary mode at its own wavevectors."]}, "run_times": {"this_property": ["r²SCAN DFPT Γ-point phonons, permittivity and Born charges with their ground state (24 atoms, 24 k-points, further k-points of its own for the field's response): 51 s on 16 vCPUs (AMD EPYC).", "r²SCAN DFPT Raman tensors and χ⁽²⁾ with their ground state (24 atoms, 16 k-points, 63-point k-mesh for the density and further k-points of its own for the field's response): 1.9 min on 16 vCPUs (AMD EPYC).", "Together these used 44 vCPU-minutes."]}}